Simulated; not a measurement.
{"formula": "ThNiSn", "space_group": "F-43m", "property": "dielectric response", "method": {"name": "r²SCAN perturbation theory, at 0 K", "program": "dft"}, "notes": ["In our tests on crystals that have gaps under 1.5 eV and no Pb or Bi, the electronic permittivity was up to 40% off.", "The indices and the reflectance, at normal incidence, hold well below the gap and above the vibrations, and the polarisability is by Clausius and Mossotti's relation.", "The listed frequencies are harmonic, at Γ and transverse, with each degenerate set given once. Stability away from Γ wasn't calculated.", "The static permittivity is for a cell that keeps its shape, so it leaves out any part from a piezoelectric strain.", "The remaining notes are on the crystal's structure and ground state.", "The ground state's two gaps alone don't show whether spin–orbit coupling has inverted the bands.", "In an intermetallic compound, boride, carbide or silicide of a transition metal, the gap in r²SCAN can be too wide as well as too narrow.", "With spin–orbit coupling a gap in r²SCAN is usually too narrow, unless the bands are inverted, so it needn't be nearer the real one than the gap without."], "caution": "Some of these results are doubtful; see the notes after them.", "values": {"static_permittivity": 30.5, "electronic_permittivity": 25.6, "ionic_permittivity": 4.96, "refractive_index": 5.06, "principal_refractive_indices": [5.058, 5.058, 5.058], "birefringence": 0.0, "reflectance_below_the_gap": 0.449, "electronic_polarisability_Å3_per_formula_unit": 15.0, "static_permittivity_tensor": [[30.5, 0, 0], [0, 30.5, 0], [0, 0, 30.5]], "electronic_permittivity_tensor": [[25.6, 0, 0], [0, 25.6, 0], [0, 0, 25.6]], "born_charges_e": [{"site": "Th", "mean": 2.75}, {"site": "Ni", "mean": -2.61}, {"site": "Sn", "mean": -0.13}], "infrared_active_frequencies_cm-1": [142, 153], "permittivity_that_each_adds": [3.68, 1.28], "other_optical_frequencies_cm-1": [], "highest_polar_longitudinal_frequency_cm-1": 160}, "structure": {"cell": {"a": 6.561}, "sites": [["Th", "4a", 0, 0, 0], ["Ni", "4c", 0.25, 0.25, 0.25], ["Sn", "4b", 0.5, 0.5, 0.5]], "relaxed_in": "r²SCAN", "starting_structure": "a measured one from the Crystallography Open Database"}, "ground_state": {"method": "r²SCAN", "program": "dft", "energy_above_hull_meV_per_atom": 0, "magnetic_order": "none"}, "notes_on_the_results": {"notes": ["The k-mesh may be coarse for the vibrations. It wasn't refined further, since a small error in their forces would change the static permittivity by under 4%.", "The least direct gap is only 0.53 eV in r²SCAN, whose gaps are usually too narrow, so the electronic permittivity and the figures that grow with it may be too large. In our tests r²SCAN's ε∞ was 7% above measurement in GaAs, but 29% in Cu₂O, whose band edge has d states.", "Of the 4.96 that the ions add to the mean permittivity, 3.68 comes from the vibration at 142 cm⁻¹ (kinetic energy 80% Ni and 18% Sn) and 1.28 from that at 153 cm⁻¹ (53% Sn and 41% Th). The polar vibrations' mean frequency, weighted by what each adds and taken over inverse squares, is 144 cm⁻¹.", "The lowest optical vibration's kinetic energy is 80% Ni and 18% Sn, and the highest one's 53% Sn and 41% Th.", "Spin–orbit coupling more than halves the gap in r²SCAN, so these values, which leave it out, may be far off.", "The remaining notes are on the crystal's structure and ground state.", "Learned potentials relaxed some other structures of this formula and put them higher, and DFT didn't calculate them, so one may still be lower."], "on_the_method": {"known_error": "In our tests against measurements, in r²SCAN, electronic permittivities over 5, in transition metals' compounds, were typically 16% too high (12 crystals), and static ones from 20 to 40 were 16% off (20, mostly measured at room temperature)."}}, "run_times": {"this_property": ["r²SCAN DFPT Γ-point phonons, permittivity and Born charges with their ground state (3 atoms, 8×8×8 k-mesh, 12×12×12 k-mesh for the density and further k-points of its own for the field's response): 73 s on 4 vCPUs (Intel Xeon 6975P-C)."]}}